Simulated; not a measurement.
{"material": "amorphous SiO₂/largely crystalline HfO₂ with an oxide layer of 75% Ti and 25% Ge", "family": "dipole layers between amorphous silica and largely crystalline hafnia", "design": {"dopant": "Ti", "codopant": "Ge", "share": 25}, "added_cations_1e14_per_cm2": {"Ge": 1.81, "Ti": 5.44}, "method": "Learned potentials made this structure. NEP89 quenched the two films, and PET-MAD relaxed them, and then, with every mass set to 25 u, melted the middle of the stack at 5000 K, held it at 3200 K for 4.5 ps, cooled it to 1400 K in 9 ps and then to 100 K, and relaxed it. r²SCAN at 500 eV (PAW, Γ point, dipole correction) then relaxed it for up to 12 steps, towards 0.12 eV/Å. Atoms tagged 0 stayed where the potentials put them, and those tagged 2 moved as one body. The undoped stacks' and crystalline oxides' values were calculated beforehand in the DFT code, with the same PAW files. A threshold shift is the vacuum step of a blank, which is the same stack with a layer of HfO₂, less this stack's.", "check_against_measurements": "This method missed its check: for six elements, differences between mean shifts were 0.32 V off, where 0.25 was allowed and predicting no change gives 0.44. That supports a large change's direction, and not its size. The other quantities are unchecked. No measured shift was compared for Ge. Measured with Ti alone, in other stacks: about +0.25 V for 1 nm of its oxide (Maeng et al., Applied Physics Letters 96, 082905, 2010).", "limits": "There is no silicon channel, gate metal or fixed charge, and the layer was put at the interface by hand. The potentials have no explicit long-range electrostatics. PET-MAD's energies favour large dipoles more than r²SCAN's do, so it probably exaggerates differences between layers. The slab's free faces can set its gap. The melt's height is fixed by an assumed volume for each oxide, which the added thickness mostly repeats.", "note": "This is one small glass. Its step scatters from glass to glass by 0.6 to 1.2 V, depending on the layer, so only the mean of many is a prediction. A state's shares are as the DFT code divides it among the atoms, and another division would give other shares.", "zero_of_the_shifts": "The blank only adds HfO₂ to HfO₂, which should shift nothing, yet its vacuum step lies 0.26 ± 0.05 V from that of the stack with no layer, for an unknown cause. So the zero of these shifts is unsure by about that much, and those from the blank were mostly more negative than the measured ones. This layer's mean shift is negative from the blank and positive from the stack with no layer, so the calculation doesn't show which way it moves a threshold.", "threshold_shift_of_all_cells_V": {"mean": -0.078, "standard_error": 0.054, "cells": 124, "mean_from_the_stack_with_no_layer": 0.187}, "r2SCAN": {"vacuum_step_hafnia_less_silica_eV": -2.1, "slab_gap_eV": 3.386, "highest_filled_state_shares": {"O": 0.96, "Si": 0.03, "Hf": 0.0, "Ge": 0.0, "Ti": 0.0}, "lowest_empty_state_shares": {"O": 0.21, "Si": 0.0, "Hf": 0.04, "Ge": 0.0, "Ti": 0.75}, "threshold_shift_V": 0.46, "largest_force_left_eV_per_angstrom": 0.118, "dopants": {"Ge": {"effective_coordination_number": 3.93, "oxygen_bond_angstrom": 1.767, "share_of_its_oxygens_on_Si": 0.14, "share_of_its_oxygens_on_Hf": 0.43}, "Ti": {"effective_coordination_number": 3.61, "oxygen_bond_angstrom": 1.812, "share_of_its_oxygens_on_Si": 0.2, "share_of_its_oxygens_on_Hf": 0.6}}, "Si_O_Si_bridges": 45, "oxygens_on_one_Si": 6, "O_O_bonds": 0}, "HSE06_on_that_structure": {"vacuum_step_hafnia_less_silica_eV": -2.231, "slab_gap_eV": 4.711}, "structure_from_the_learned_potentials": {"cell_angstrom": [10.5, 10.5, 29.0], "elements": "O O Si O Si O Si O O O O Si O Si O O Si O O O O O O Si O O O O Si O O O Si Si Si O O Si O O Si O Si O O Si Si O O Si O Si Si O Si Si O O O O O O O O O O O Si O O Si Si O O Hf Hf O O O Hf Hf O O O O Hf Hf O Hf O Hf Hf O O O O O O O Hf Hf O O O O O O O O O Hf Hf O O O Hf Hf O O Hf O Hf O O O O Hf O Hf Hf O Hf Hf O O O O O Hf O Hf O O O O O O O O Ge O Ge O Ti Ti O Ti O O Ti O O Ti Ti O O O O", "tags": "000011001110110101010000001100001000010110110011101011110100011001001010111221221112122122212111212211112111122112121222212221112221122212121221111111111111111111111111", "positions_angstrom": [[2.664, 7.051, 7.522], [5.564, 3.476, 7.993], [6.219, 0.589, 7.023], [2.446, 10.055, 8.933], [4.31, 3.923, 11.812], [4.924, 10.499, 12.831], [6.163, 3.412, 6.492], [1.375, 8.033, 5.489], [7.919, 9.851, 10.144], [6.675, 6.664, 10.182], [10.341, 7.528, 12.22], [8.824, 4.387, 7.311], [6.562, 8.872, 14.128], [5.782, 1.346, 12.412], [7.292, 1.156, 8.135], [0.816, 5.496, 10.864], [5.41, 6.345, 5.999], [4.101, 7.008, 9.914], [6.736, 7.254, 5.69], [0.144, 10.188, 10.108], [0.376, 8.959, 7.74], [8.032, 5.595, 7.99], [9.531, 3.603, 8.551], [0.558, 3.048, 8.573], [3.46, 4.846, 8.571], [6.916, 9.828, 6.288], [4.897, 2.706, 12.716], [6.151, 1.222, 10.796], [0.179, 8.973, 6.142], [4.008, 6.889, 5.305], [3.392, 2.081, 8.593], [5.607, 4.732, 5.675], [1.2, 4.023, 11.383], [7.649, 8.38, 6.481], [3.836, 6.4, 8.449], [9.908, 4.815, 6.17], [5.872, 1.86, 6.026], [10.11, 8.769, 13.226], [5.21, 6.528, 7.598], [1.228, 7.873, 9.967], [9.269, 10.483, 10.868], [7.77, 8.082, 8.091], [5.275, 6.764, 11.036], [9.269, 6.886, 9.914], [9.162, 8.438, 5.843], [3.307, 0.58, 7.971], [7.886, 6.807, 9.086], [9.401, 10.006, 12.406], [0.197, 3.574, 12.561], [0.934, 4.253, 6.064], [4.955, 5.413, 11.906], [4.21, 3.451, 8.857], [7.397, 0.895, 9.789], [4.002, 8.52, 14.499], [1.062, 9.265, 9.163], [5.139, 8.974, 13.376], [0.987, 2.714, 5.443], [4.688, 3.42, 10.353], [1.383, 4.032, 7.594], [1.86, 5.415, 5.431], [4.829, 0.07, 7.719], [1.131, 3.042, 10.079], [8.774, 1.522, 10.494], [2.594, 0.757, 6.516], [7.766, 3.491, 6.511], [7.079, 1.498, 13.363], [0.278, 0.039, 5.636], [2.464, 6.873, 5.902], [5.176, 7.988, 12.088], [0.528, 1.597, 7.824], [0.148, 6.945, 10.748], [1.073, 1.298, 6.295], [4.332, 8.129, 17.578], [2.955, 0.07, 16.101], [0.937, 3.575, 18.462], [2.549, 8.777, 23.274], [1.078, 8.78, 21.881], [7.675, 0.102, 19.946], [9.049, 8.788, 21.674], [2.551, 1.775, 23.274], [8.853, 5.363, 19.567], [0.289, 10.421, 16.415], [4.077, 5.953, 15.524], [1.403, 0.028, 23.695], [5.454, 1.095, 15.563], [2.55, 5.273, 23.272], [10.466, 3.526, 22.158], [7.458, 5.309, 18.06], [7.803, 5.278, 23.258], [3.848, 7.026, 23.644], [5.213, 7.027, 22.168], [3.546, 1.842, 19.61], [3.846, 0.026, 23.649], [2.404, 3.589, 19.884], [10.296, 5.257, 18.098], [1.024, 9.298, 13.797], [9.05, 1.777, 21.676], [10.185, 10.494, 19.848], [1.081, 5.276, 21.875], [5.21, 0.027, 22.171], [3.614, 5.275, 19.538], [7.622, 7.071, 19.798], [7.384, 1.713, 18.064], [2.353, 6.871, 19.541], [3.795, 8.781, 21.688], [1.202, 4.477, 15.318], [10.174, 7.078, 20.026], [7.733, 3.554, 19.8], [4.89, 1.704, 18.059], [6.325, 8.778, 21.875], [5.214, 3.526, 22.168], [6.335, 3.576, 18.316], [4.977, 3.497, 19.99], [6.327, 1.775, 21.882], [5.003, 5.251, 18.056], [10.468, 7.027, 22.157], [3.384, 8.7, 19.515], [9.1, 7.03, 23.626], [6.657, 0.025, 23.693], [7.802, 8.778, 23.26], [9.053, 5.279, 21.673], [6.213, 6.991, 18.29], [1.403, 3.527, 23.695], [9.098, 0.03, 23.637], [3.799, 1.774, 21.688], [10.196, 1.992, 18.102], [0.993, 0.276, 18.25], [2.388, 4.948, 17.717], [7.804, 1.776, 23.264], [10.465, 0.03, 22.161], [3.847, 3.523, 23.644], [8.765, 8.736, 19.529], [8.837, 1.832, 19.576], [6.327, 5.278, 21.874], [6.658, 3.531, 23.689], [1.405, 7.024, 23.69], [4.876, 7.089, 19.973], [9.098, 3.529, 23.629], [0.807, 7.121, 18.039], [3.799, 5.273, 21.688], [7.408, 1.769, 15.279], [1.081, 1.778, 21.879], [6.659, 7.029, 23.688], [5.002, 10.399, 19.902], [2.514, 0.131, 19.785], [6.565, 3.534, 16.234], [1.302, 1.713, 14.428], [10.208, 3.57, 20.08], [9.187, 8.286, 14.476], [2.783, 4.768, 15.984], [2.237, 1.95, 17.94], [3.584, 7.69, 15.987], [7.898, 10.415, 15.907], [6.386, 0.172, 18.662], [6.146, 5.317, 15.569], [2.704, 4.03, 12.013], [4.0, 1.584, 16.33], [3.702, 3.308, 15.759], [6.752, 5.284, 14.09], [7.724, 8.688, 15.457], [6.7, 7.106, 16.252], [6.941, 8.996, 18.18], [1.415, 0.032, 15.083], [0.254, 3.172, 14.336], [9.65, 8.24, 17.818], [9.19, 2.73, 15.046], [1.747, 8.902, 18.325], [1.918, 7.255, 16.272]]}, "structure_after_r2SCAN": {"cell_angstrom": [10.5, 10.5, 29.0], "elements": "O O Si O Si O Si O O O O Si O Si O O Si O O O O O O Si O O O O Si O O O Si Si Si O O Si O O Si O Si O O Si Si O O Si O Si Si O Si Si O O O O O O O O O O O Si O O Si Si O O Hf Hf O O O Hf Hf O O O O Hf Hf O Hf O Hf Hf O O O O O O O Hf Hf O O O O O O O O O Hf Hf O O O Hf Hf O O Hf O Hf O O O O Hf O Hf Hf O Hf Hf O O O O O Hf O Hf O O O O O O O O Ge O Ge O Ti Ti O Ti O O Ti O O Ti Ti O O O O", "tags": "000011001110110101010000001100001000010110110011101011110100011001001010111221221112122122212111212211112111122112121222212221112221122212121221111111111111111111111111", "positions_angstrom": [[2.664, 7.051, 7.522], [5.564, 3.476, 7.993], [6.219, 0.589, 7.023], [2.446, 10.055, 8.933], [4.35, 4.024, 11.803], [5.151, 10.689, 12.688], [6.163, 3.412, 6.492], [1.375, 8.033, 5.489], [7.908, 9.917, 10.21], [6.71, 6.653, 10.16], [10.433, 7.558, 12.146], [8.824, 4.387, 7.311], [6.86, 9.025, 13.85], [5.97, 1.564, 12.322], [7.292, 1.156, 8.135], [0.878, 5.497, 10.794], [5.41, 6.345, 5.999], [4.117, 7.042, 9.897], [6.736, 7.254, 5.69], [0.155, 10.119, 10.103], [0.376, 8.959, 7.74], [8.032, 5.595, 7.99], [9.531, 3.603, 8.551], [0.558, 3.048, 8.573], [3.46, 4.846, 8.571], [6.916, 9.828, 6.288], [5.042, 2.866, 12.71], [6.268, 1.468, 10.707], [0.179, 8.973, 6.142], [4.008, 6.889, 5.305], [3.392, 2.081, 8.593], [5.607, 4.732, 5.675], [1.26, 4.042, 11.335], [7.649, 8.38, 6.481], [3.836, 6.4, 8.449], [9.908, 4.815, 6.17], [5.872, 1.86, 6.026], [10.324, 8.834, 13.119], [5.21, 6.528, 7.598], [1.293, 7.839, 9.902], [9.313, 10.505, 10.861], [7.77, 8.082, 8.091], [5.316, 6.83, 10.988], [9.306, 6.891, 9.885], [9.162, 8.438, 5.843], [3.307, 0.58, 7.971], [7.915, 6.806, 9.072], [9.511, 10.067, 12.402], [0.243, 3.621, 12.515], [0.934, 4.253, 6.064], [4.946, 5.529, 11.91], [4.21, 3.451, 8.857], [7.479, 0.966, 9.76], [4.262, 8.83, 14.329], [1.086, 9.241, 9.142], [5.404, 9.165, 13.179], [0.987, 2.714, 5.443], [4.676, 3.487, 10.353], [1.383, 4.032, 7.594], [1.86, 5.415, 5.431], [4.829, 0.07, 7.719], [1.175, 3.03, 10.066], [8.896, 1.543, 10.416], [2.594, 0.757, 6.516], [7.766, 3.491, 6.511], [7.316, 1.731, 13.198], [0.278, 0.039, 5.636], [2.464, 6.873, 5.902], [5.302, 8.126, 11.95], [0.528, 1.597, 7.824], [0.202, 6.94, 10.684], [1.073, 1.298, 6.295], [4.692, 8.322, 17.306], [3.231, 0.249, 16.084], [1.358, 3.833, 18.117], [2.998, 9.021, 22.936], [1.528, 9.024, 21.543], [8.115, 0.338, 19.578], [9.499, 9.032, 21.336], [3.0, 2.019, 22.936], [9.267, 5.588, 19.245], [0.637, 10.568, 16.081], [4.389, 6.179, 15.208], [1.853, 0.272, 23.357], [5.767, 1.213, 15.372], [3.0, 5.517, 22.934], [10.916, 3.77, 21.821], [7.876, 5.541, 17.753], [8.253, 5.523, 22.92], [4.298, 7.27, 23.306], [5.662, 7.272, 21.831], [3.969, 2.129, 19.292], [4.296, 0.27, 23.311], [2.817, 3.849, 19.575], [10.698, 5.492, 17.79], [1.289, 9.364, 13.542], [9.499, 2.022, 21.338], [10.639, 10.742, 19.486], [1.531, 5.52, 21.538], [5.66, 0.271, 21.833], [4.032, 5.522, 19.224], [8.044, 7.299, 19.5], [7.824, 1.941, 17.686], [2.768, 7.1, 19.252], [4.245, 9.025, 21.35], [1.56, 4.495, 15.231], [10.596, 7.32, 19.706], [8.17, 3.759, 19.458], [5.317, 1.977, 17.763], [6.775, 9.023, 21.537], [5.664, 3.771, 21.83], [6.756, 3.805, 17.997], [5.414, 3.75, 19.673], [6.777, 2.02, 21.544], [5.419, 5.468, 17.733], [10.918, 7.272, 21.819], [3.774, 8.925, 19.204], [9.55, 7.275, 23.289], [7.107, 0.27, 23.355], [8.252, 9.023, 22.922], [9.503, 5.524, 21.336], [6.623, 7.198, 18.006], [1.852, 3.772, 23.357], [9.548, 0.274, 23.299], [4.249, 2.018, 21.35], [10.663, 2.22, 17.754], [1.485, 0.53, 17.846], [2.822, 5.225, 17.43], [8.254, 2.021, 22.926], [10.914, 0.274, 21.823], [4.297, 3.767, 23.306], [9.184, 8.968, 19.204], [9.299, 2.046, 19.216], [6.777, 5.523, 21.536], [7.108, 3.775, 23.352], [1.855, 7.269, 23.352], [5.3, 7.316, 19.66], [9.547, 3.773, 23.292], [1.178, 7.354, 17.748], [4.249, 5.518, 21.35], [7.738, 1.943, 15.098], [1.531, 2.023, 21.541], [7.109, 7.274, 23.35], [5.467, 10.647, 19.577], [2.982, 0.397, 19.406], [6.959, 3.768, 15.915], [1.774, 1.77, 14.162], [10.641, 3.792, 19.738], [9.491, 8.359, 14.43], [3.179, 4.934, 15.716], [2.696, 2.264, 17.599], [3.917, 7.885, 15.748], [8.194, 10.576, 15.674], [6.805, 0.398, 18.309], [6.465, 5.516, 15.226], [2.739, 4.052, 12.031], [4.322, 1.785, 16.093], [4.18, 3.542, 15.492], [7.087, 5.537, 13.747], [7.974, 8.856, 15.241], [6.972, 7.276, 15.955], [7.33, 9.195, 17.85], [1.825, 0.078, 14.81], [0.626, 3.18, 14.225], [10.006, 8.426, 17.5], [9.602, 2.729, 14.972], [2.088, 9.119, 18.103], [2.241, 7.517, 15.986]]}, "run_times": ["melt and quench of 2 cells with the learned potential PET-MAD, 64 runs (168 atoms): 2,078 to 5,121 s each on 4 vCPUs (AMD EPYC, Intel Xeon).", "r²SCAN relaxation, 128 runs (168 atoms): 101 to 669 s each on 16 vCPUs (AMD EPYC, Intel Xeon).", "HSE06 single point, 4 runs (168 atoms): 376 to 597 s each on 16 vCPUs (AMD EPYC)."]}